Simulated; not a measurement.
{"material": "ScPt₃ on β-Ga₂O₃(100)", "family": "contacts to zinc oxide and gallium oxide", "design": {"semiconductor": "beta-Ga2O3", "face": "(100)", "contact": "ScPt3"}, "name": "ScPt₃ on β-Ga₂O₃(100)", "semiconductor": "beta-Ga2O3", "semiconductor_face": "(100)", "contact": "ScPt3", "contact_structure": "relaxed from COD 1523300", "contact_space_group": "Pm-3m", "spin": "none, so any magnetic order is left out", "terminating_element": null, "segregated_element": null, "method": "Periodic cells of alternating semiconductor and contact, each with two interfaces and its own orientation of the contact, which takes the strain. The learned potential PET-MAD chose each cell's endings and arrangement. The DFT code then relaxed all but the semiconductor's middle in r²SCAN (PAW, 480 eV). A barrier joins r²SCAN's Fermi level to the bulk's HSE06 band edges through the electrostatic potential in that middle. It and the interface energy are means of the cell's two interfaces. The interface energy is against the bulk semiconductor and the strained contact, whose strain energy is the learned potential's, at the chemical potentials given, which are in the middle of any range that is left free, and against the pure element for any added atoms. That with no reservoir has each cell at the potentials that favour it least, of those that the two crystals allow. A relaxation has settled once its forces are under 0.12 eV/Å and the next step promises under 0.03 eV, or once they are under 0.35 eV/Å and two steps have gained under 0.03 eV.", "check_against_measurements": {"summary": "This method failed its comparison with measurements on such contacts. Against published electron barriers of 28 contacts on ZnO and β-Ga₂O₃, it was 0.57 eV off (root mean square), and 0.28 eV too low on average. The difference between two contacts was 0.75 eV off, which is worse than the 0.25 eV of predicting none, as it makes barriers vary with the metal far more than measured ones do. Compounds and interface energies are unchecked. That comparison came before the search was made to favour stoichiometric faces, and a rerun of most of its cases was still worse than predicting none. The calculated gaps of ZnO and β-Ga₂O₃ are only 2.50 and 4.19 eV, against a measured 3.35 (as quoted in Allen's thesis, University of Canterbury, 2008) and 4.88 (as quoted by Mock et al., Physical Review B 96, 245205, 2017), so hole barriers are probably too low. So these values are this method's, and aren't known to be a real contact's.", "properties": {}}, "notes": ["every interface is clean and at 0 K; the search lets the outer 3 to 4 Å of each crystal mix, which for a reactive metal can take up most or all of the contact, as that may be only 11 Å thick", "the search is short and can miss the lowest arrangement, and the barriers have no image lowering or band bending", "the k-mesh is shifted to leave out the zone's centre, so states at a band's very edge aren't sampled; a negative barrier means that the Fermi level lies in the band, and its size is rough", "in choosing the cells, any more or less O than a stoichiometric face has was priced at whichever end of the semiconductor's range of chemical potentials favours it least"], "caution": "Some of these results are doubtful; see the notes after them.", "electron_barrier_eV": 1.06, "hole_barrier_eV": 3.12, "hse06_band_gap_eV": 4.19, "interface_energy_J_per_m2": 0.57, "interface_energy_with_no_reservoir_J_per_m2": 1.6, "values_are": "means over the cells", "cells_without_a_result": 0, "barrier_standard_error_eV": 0.4, "barrier_standard_error_is": "from the difference between a cell's two interfaces", "chemical_potentials_against_the_elements_eV": {"Ga": -2.61, "O": -1.74, "Sc": -2.26, "Pt": -0.75}, "cells": [{"contact_face": "(110)", "contact_strains_percent": [3.2, 1.8], "area_angstrom2": 70.6, "formula": "Ga68O102Pt36Sc16", "electron_barrier_eV": 1.06, "hole_barrier_eV": 3.12, "interface_energy_J_per_m2": 0.57, "rough_electron_barriers_at_the_semiconductors_upper_and_lower_faces_from_the_field_in_its_middle_eV": [0.66, 1.46], "k_mesh": [6, 2, 1], "largest_force_eV_per_angstrom": 0.081, "relaxation_settled": true, "thickest_mixed_layer_angstrom": 2.2, "contact_atoms": 52, "contact_atoms_over_3.6_angstrom_from_the_semiconductors": 26, "structure_from_the_learned_potential": {"lattice_angstrom": [[0.0, 5.808, 0.0], [-12.153, 0.0, 0.0], [5.061, -0.003, 38.835]], "species": ["Sc", "Pt", "Sc", "Sc", "Pt", "Pt", "Pt", "Pt", "Pt", "Pt", "Pt", "Pt", "Ga", "Ga", "Sc", "Sc", "Ga", "O", "O", "O", "O", "O", "O", "O", "Sc", "O", "Ga", "Ga", "Ga", "Ga", "Ga", "O", "O", "O", "O", "O", "O", "O", "O", "Ga", "Ga", "Ga", "Ga", "Ga", "Ga", "O", "Ga", "Ga", "O", "O", "O", "O", "O", "O", "O", "O", "O", "O", "O", "O", "O", "O", "O", "Ga", "Ga", "Ga", "Ga", "Ga", "Ga", "Ga", "Ga", "O", "O", "O", "O", "O", "O", "O", "O", "Ga", "Ga", "Ga", "Ga", "Ga", "Ga", "Ga", "Ga", "O", "O", "O", "O", "O", "O", "O", "O", "O", "O", "O", "O", "O", "O", "O", "O", "Ga", "Ga", "Ga", "Ga", "Ga", "Ga", "Ga", "Ga", "O", "O", "O", "O", "O", "O", "O", "O", "Ga", "Ga", "Ga", "Ga", "Ga", "Ga", "Ga", "Ga", "O", "O", "O", "O", "O", "O", "O", "O", "O", "O", "O", "O", "O", "O", "O", "O", "Ga", "Ga", "Ga", "Ga", "Ga", "Ga", "Ga", "Ga", "O", "O", "O", "O", "O", "O", "O", "O", "Ga", "Ga", "Ga", "Ga", "O", "Ga", "Ga", "Ga", "Ga", "O", "O", "O", "O", "O", "O", "O", "O", "O", "O", "O", "O", "O", "Sc", "Sc", "Sc", "Sc", "Ga", "Ga", "Ga", "Pt", "Pt", "Ga", "Pt", "Pt", "Pt", "Pt", "Pt", "Pt", "Pt", "Pt", "Pt", "Sc", "Sc", "Pt", "Sc", "Pt", "Pt", "Pt", "Pt", "Pt", "Pt", "Pt", "Pt", "Pt", "Sc", "Sc", "Sc", "Pt", "Pt", "Pt", "Pt", "Pt", "Pt"], "cartesian_positions_angstrom": [[-10.93, 3.929, -15.803], [-10.924, 1.06, -15.861], [-2.739, 3.914, -15.537], [-6.977, 3.904, -15.551], [-6.97, 1.0, -15.496], [-2.79, 1.039, -15.462], [-4.848, 5.251, -14.337], [-4.949, 2.451, -14.23], [-9.143, 5.425, -14.284], [-0.58, 5.48, -14.261], [-0.575, 2.551, -14.237], [-9.16, 2.548, -14.193], [-10.956, 1.098, -13.096], [-11.016, 4.07, -13.03], [-6.493, 0.763, -12.629], [-2.928, 0.571, -12.59], [-5.573, 3.802, -12.291], [-4.675, 0.782, -11.553], [-7.068, 4.8, -11.584], [-1.954, 4.998, -11.314], [-1.961, 1.838, -11.276], [-10.584, 1.304, -11.252], [-10.509, 4.262, -11.235], [-7.566, 1.588, -11.195], [-9.196, 2.731, -10.948], [-4.435, 3.939, -10.831], [-2.664, 3.409, -10.633], [-10.679, -0.13, -10.074], [-7.529, 0.07, -10.062], [-1.558, 0.506, -9.985], [-4.581, 5.617, -9.965], [-0.046, 0.063, -9.081], [-9.092, -0.043, -9.125], [-9.111, 2.864, -8.954], [-3.069, 0.16, -8.974], [-6.083, 0.027, -8.973], [-0.048, 2.879, -8.905], [-6.088, 2.872, -8.879], [-2.933, 2.982, -8.838], [-10.68, 2.911, -7.929], [-4.586, 2.91, -7.904], [-7.561, 2.912, -7.868], [-1.427, 2.987, -7.745], [-12.142, -0.027, -7.049], [-9.11, 5.742, -7.055], [-10.633, 4.559, -7.092], [-3.054, 5.771, -7.014], [-6.085, 5.722, -7.024], [-4.542, 4.543, -7.02], [-7.626, 4.528, -6.985], [-1.507, 4.605, -6.919], [-10.618, 1.332, -6.919], [-7.63, 1.314, -6.888], [-1.509, 1.351, -6.861], [-4.542, 1.344, -6.868], [-3.043, 0.161, -5.032], [0.027, 0.159, -5.051], [-9.13, 0.149, -5.055], [-6.081, 0.15, -5.055], [-3.038, 2.77, -4.931], [0.0, 2.77, -4.931], [-9.115, 2.77, -4.931], [-6.076, 2.77, -4.931], [-1.519, 1.561, -4.864], [-10.634, 1.561, -4.864], [-7.596, 1.561, -4.864], [-4.557, 1.561, -4.864], [-3.038, 4.38, -4.054], [0.0, 4.38, -4.054], [-9.115, 4.38, -4.054], [-6.076, 4.38, -4.054], [-1.519, 4.423, -3.02], [-10.634, 4.423, -3.02], [-7.596, 4.423, -3.02], [-4.557, 4.423, -3.02], [-1.519, 1.426, -2.931], [-10.634, 1.426, -2.931], [-7.596, 1.426, -2.931], [-4.557, 1.426, -2.931], [0.0, 1.469, -1.897], [-9.115, 1.469, -1.897], [-6.076, 1.469, -1.897], [-3.038, 1.469, -1.897], [-1.519, 4.288, -1.087], [-10.634, 4.288, -1.087], [-7.596, 4.288, -1.087], [-4.557, 4.288, -1.087], [0.0, 3.079, -1.02], [-9.115, 3.079, -1.02], [-6.076, 3.079, -1.02], [-3.038, 3.079, -1.02], [0.0, 5.69, -0.913], [-9.115, 5.69, -0.913], [-6.076, 5.69, -0.913], [-3.038, 5.69, -0.913], [-1.519, 4.504, 0.913], [-10.634, 4.504, 0.913], [-7.596, 4.504, 0.913], [-4.557, 4.504, 0.913], [-1.519, 1.308, 1.02], [-10.634, 1.308, 1.02], [-7.596, 1.308, 1.02], [-4.557, 1.308, 1.02], [0.0, 0.099, 1.087], [-9.115, 0.099, 1.087], [-6.076, 0.099, 1.087], [-3.038, 0.099, 1.087], [-1.519, 2.918, 1.897], [-10.634, 2.918, 1.897], [-7.596, 2.918, 1.897], [-4.557, 2.918, 1.897], [0.0, 2.961, 2.931], [-9.115, 2.961, 2.931], [-6.076, 2.961, 2.931], [-3.038, 2.961, 2.931], [0.0, 5.772, 3.02], [-9.115, 5.772, 3.02], [-6.076, 5.772, 3.02], [-3.038, 5.772, 3.02], [-10.634, 0.006, 4.054], [-7.596, 0.006, 4.054], [-4.557, 0.006, 4.054], [-1.519, 0.006, 4.054], [0.0, 2.826, 4.864], [-9.115, 2.826, 4.864], [-6.076, 2.826, 4.864], [-3.038, 2.826, 4.864], [-10.634, 1.616, 4.931], [-7.596, 1.616, 4.931], [-4.557, 1.616, 4.931], [-1.519, 1.616, 4.931], [-10.625, 4.23, 5.058], [-7.595, 4.239, 5.078], [-4.567, 4.235, 5.067], [-1.52, 4.227, 5.052], [-12.14, 3.036, 6.881], [-3.042, 3.043, 6.89], [-9.116, 3.049, 6.911], [-6.084, 3.06, 6.917], [-12.142, 5.633, 6.958], [-3.04, 5.642, 6.978], [-9.122, 5.669, 7.003], [-6.084, 5.678, 7.025], [-1.518, 4.44, 7.007], [-10.619, 4.441, 7.033], [-4.575, 4.458, 7.038], [-7.601, 4.467, 7.06], [-12.13, 1.436, 7.801], [-3.042, 1.448, 7.823], [-9.125, 1.466, 7.879], [-6.084, 1.483, 7.894], [-4.532, 1.481, 8.914], [-1.496, 1.423, 8.85], [-7.617, 1.491, 8.94], [-10.662, 1.448, 8.927], [-1.502, 4.284, 8.949], [-4.561, 4.381, 9.005], [-10.628, 4.336, 9.007], [-7.616, 4.417, 9.039], [-0.005, 4.275, 9.98], [-3.021, 4.308, 9.959], [-6.079, 4.479, 10.044], [-9.124, 4.407, 10.07], [-6.071, 2.843, 10.874], [-4.585, 1.657, 10.831], [-7.581, 1.684, 10.855], [-10.631, 1.525, 10.854], [-1.505, 1.45, 10.734], [-2.963, 2.722, 10.935], [-9.169, 2.792, 10.977], [-2.897, 0.08, 10.961], [-6.061, 0.275, 10.999], [-0.033, 2.692, 11.008], [-9.233, 0.169, 11.088], [-0.064, 5.788, 11.086], [-4.624, 4.396, 12.719], [-7.617, 4.616, 12.734], [-4.444, 1.389, 12.857], [-7.551, 1.546, 12.911], [-10.786, 1.276, 12.946], [-1.455, 1.005, 13.24], [-3.096, 5.628, 12.99], [-6.046, 5.792, 13.156], [-12.106, 5.553, 13.202], [-9.016, 0.184, 13.245], [-3.966, 2.984, 13.794], [-11.668, 2.74, 13.827], [-7.887, 3.175, 13.882], [-1.717, 3.843, 14.673], [-9.996, 4.13, 14.91], [-1.743, 1.217, 15.219], [-5.862, 3.927, 15.276], [-3.677, 5.429, 16.054], [-12.013, 5.442, 16.185], [-7.954, 5.462, 16.183], [-3.777, 2.438, 16.227], [-7.984, 2.464, 16.259], [-11.934, 2.45, 16.309], [-5.855, 0.988, 17.49], [-9.945, 1.025, 17.597], [-1.794, 3.958, 17.58], [-9.896, 3.965, 17.672], [-1.806, 1.019, 17.75], [-5.923, 3.928, 17.76], [-7.923, 5.408, 19.015], [-11.941, 5.378, 19.033], [-3.836, 5.377, 18.977], [-7.929, 2.455, 19.028], [-11.938, 2.493, 19.072], [-3.83, 2.481, 19.0], [-9.938, 3.933, 20.463], [-1.803, 3.93, 20.448], [-5.874, 3.934, 20.385], [-9.959, 1.025, 20.422], [-1.788, 1.026, 20.493], [-5.859, 1.024, 20.27], [-7.945, 2.474, 21.786], [-11.93, 2.461, 21.861], [-3.812, 2.481, 21.77], [-7.946, 5.389, 21.783], [-11.939, 5.388, 21.805], [-3.814, 5.388, 21.76]]}, "structure_relaxed_in_r2scan": {"lattice_angstrom": [[0.0, 5.808, 0.0], [-12.153, 0.0, 0.0], [5.084, 0.015, 38.733]], "species": ["Sc", "Pt", "Sc", "Sc", "Pt", "Pt", "Pt", "Pt", "Pt", "Pt", "Pt", "Pt", "Ga", "Ga", "Sc", "Sc", "Ga", "O", "O", "O", "O", "O", "O", "O", "Sc", "O", "Ga", "Ga", "Ga", "Ga", "Ga", "O", "O", "O", "O", "O", "O", "O", "O", "Ga", "Ga", "Ga", "Ga", "Ga", "Ga", "O", "Ga", "Ga", "O", "O", "O", "O", "O", "O", "O", "O", "O", "O", "O", "O", "O", "O", "O", "Ga", "Ga", "Ga", "Ga", "Ga", "Ga", "Ga", "Ga", "O", "O", "O", "O", "O", "O", "O", "O", "Ga", "Ga", "Ga", "Ga", "Ga", "Ga", "Ga", "Ga", "O", "O", "O", "O", "O", "O", "O", "O", "O", "O", "O", "O", "O", "O", "O", "O", "Ga", "Ga", "Ga", "Ga", "Ga", "Ga", "Ga", "Ga", "O", "O", "O", "O", "O", "O", "O", "O", "Ga", "Ga", "Ga", "Ga", "Ga", "Ga", "Ga", "Ga", "O", "O", "O", "O", "O", "O", "O", "O", "O", "O", "O", "O", "O", "O", "O", "O", "Ga", "Ga", "Ga", "Ga", "Ga", "Ga", "Ga", "Ga", "O", "O", "O", "O", "O", "O", "O", "O", "Ga", "Ga", "Ga", "Ga", "O", "Ga", "Ga", "Ga", "Ga", "O", "O", "O", "O", "O", "O", "O", "O", "O", "O", "O", "O", "O", "Sc", "Sc", "Sc", "Sc", "Ga", "Ga", "Ga", "Pt", "Pt", "Ga", "Pt", "Pt", "Pt", "Pt", "Pt", "Pt", "Pt", "Pt", "Pt", "Sc", "Sc", "Pt", "Sc", "Pt", "Pt", "Pt", "Pt", "Pt", "Pt", "Pt", "Pt", "Pt", "Sc", "Sc", "Sc", "Pt", "Pt", "Pt", "Pt", "Pt", "Pt"], "cartesian_positions_angstrom": [[-10.933, 3.931, -15.775], [-10.925, 1.043, -15.772], [-2.748, 3.907, -15.489], [-6.962, 3.897, -15.552], [-6.948, 1.0, -15.48], [-2.792, 1.034, -15.447], [-4.854, 5.238, -14.291], [-4.941, 2.473, -14.206], [-9.088, 5.405, -14.228], [-0.597, 5.458, -14.18], [-0.587, 2.535, -14.166], [-9.112, 2.552, -14.168], [-10.899, 1.102, -13.093], [-10.982, 4.061, -13.021], [-6.477, 0.788, -12.608], [-2.989, 0.594, -12.588], [-5.591, 3.797, -12.26], [-4.697, 0.791, -11.493], [-7.1, 4.769, -11.536], [-1.977, 5.017, -11.31], [-1.99, 1.851, -11.256], [-10.552, 1.308, -11.245], [-10.523, 4.239, -11.21], [-7.561, 1.57, -11.145], [-9.156, 2.75, -10.94], [-4.443, 3.956, -10.802], [-2.676, 3.427, -10.628], [-10.677, -0.124, -10.08], [-7.537, 0.05, -10.042], [-1.561, 0.511, -9.996], [-4.584, 5.623, -9.928], [-0.047, 0.075, -9.08], [-9.104, -0.053, -9.098], [-9.104, 2.86, -8.934], [-3.059, 0.17, -8.956], [-6.091, 0.021, -8.941], [-0.048, 2.889, -8.891], [-6.086, 2.87, -8.855], [-2.933, 2.997, -8.822], [-10.677, 2.917, -7.929], [-4.579, 2.918, -7.898], [-7.56, 2.914, -7.854], [-1.429, 2.994, -7.74], [-12.142, -0.024, -7.057], [-9.113, 5.741, -7.057], [-10.638, 4.559, -7.067], [-3.049, 5.774, -7.013], [-6.085, 5.72, -7.015], [-4.538, 4.546, -6.992], [-7.627, 4.526, -6.956], [-1.504, 4.609, -6.902], [-10.62, 1.334, -6.906], [-7.63, 1.311, -6.87], [-1.507, 1.354, -6.847], [-4.539, 1.346, -6.855], [-3.043, 0.169, -5.013], [0.025, 0.166, -5.031], [-9.131, 0.158, -5.032], [-6.08, 0.158, -5.033], [-3.038, 2.77, -4.931], [0.0, 2.77, -4.931], [-9.115, 2.77, -4.931], [-6.076, 2.77, -4.931], [-1.519, 1.561, -4.864], [-10.634, 1.561, -4.864], [-7.596, 1.561, -4.864], [-4.557, 1.561, -4.864], [-3.038, 4.38, -4.054], [0.0, 4.38, -4.054], [-9.115, 4.38, -4.054], [-6.076, 4.38, -4.054], [-1.519, 4.423, -3.02], [-10.634, 4.423, -3.02], [-7.596, 4.423, -3.02], [-4.557, 4.423, -3.02], [-1.519, 1.426, -2.931], [-10.634, 1.426, -2.931], [-7.596, 1.426, -2.931], [-4.557, 1.426, -2.931], [0.0, 1.469, -1.897], [-9.115, 1.469, -1.897], [-6.076, 1.469, -1.897], [-3.038, 1.469, -1.897], [-1.519, 4.288, -1.087], [-10.634, 4.288, -1.087], [-7.596, 4.288, -1.087], [-4.557, 4.288, -1.087], [0.0, 3.079, -1.02], [-9.115, 3.079, -1.02], [-6.076, 3.079, -1.02], [-3.038, 3.079, -1.02], [0.0, 5.69, -0.913], [-9.115, 5.69, -0.913], [-6.076, 5.69, -0.913], [-3.038, 5.69, -0.913], [-1.519, 4.504, 0.913], [-10.634, 4.504, 0.913], [-7.596, 4.504, 0.913], [-4.557, 4.504, 0.913], [-1.519, 1.308, 1.02], [-10.634, 1.308, 1.02], [-7.596, 1.308, 1.02], [-4.557, 1.308, 1.02], [0.0, 0.099, 1.087], [-9.115, 0.099, 1.087], [-6.076, 0.099, 1.087], [-3.038, 0.099, 1.087], [-1.519, 2.918, 1.897], [-10.634, 2.918, 1.897], [-7.596, 2.918, 1.897], [-4.557, 2.918, 1.897], [0.0, 2.961, 2.931], [-9.115, 2.961, 2.931], [-6.076, 2.961, 2.931], [-3.038, 2.961, 2.931], [0.0, 5.772, 3.02], [-9.115, 5.772, 3.02], [-6.076, 5.772, 3.02], [-3.038, 5.772, 3.02], [-10.634, 0.006, 4.054], [-7.596, 0.006, 4.054], [-4.557, 0.006, 4.054], [-1.519, 0.006, 4.054], [0.0, 2.826, 4.864], [-9.115, 2.826, 4.864], [-6.076, 2.826, 4.864], [-3.038, 2.826, 4.864], [-10.634, 1.616, 4.931], [-7.596, 1.616, 4.931], [-4.557, 1.616, 4.931], [-1.519, 1.616, 4.931], [-10.633, 4.222, 5.034], [-7.594, 4.229, 5.045], [-4.562, 4.226, 5.042], [-1.522, 4.22, 5.03], [-12.15, 3.032, 6.872], [-3.039, 3.037, 6.877], [-9.118, 3.054, 6.88], [-6.086, 3.061, 6.891], [-12.152, 5.639, 6.94], [-3.037, 5.649, 6.956], [-9.124, 5.671, 6.956], [-6.084, 5.675, 6.984], [-1.521, 4.439, 7.009], [-10.625, 4.447, 7.029], [-4.569, 4.459, 7.032], [-7.604, 4.468, 7.05], [-12.159, 1.432, 7.827], [-3.028, 1.442, 7.849], [-9.134, 1.464, 7.855], [-6.088, 1.475, 7.877], [-4.545, 1.473, 8.885], [-1.505, 1.412, 8.891], [-7.625, 1.497, 8.897], [-10.659, 1.444, 8.89], [-1.508, 4.288, 8.932], [-4.562, 4.373, 8.971], [-10.616, 4.345, 8.972], [-7.622, 4.424, 9.004], [0.003, 4.259, 9.952], [-3.028, 4.301, 9.955], [-6.082, 4.46, 10.014], [-9.121, 4.428, 10.066], [-6.087, 2.827, 10.83], [-4.59, 1.639, 10.812], [-7.613, 1.675, 10.83], [-10.638, 1.51, 10.83], [-1.516, 1.438, 10.841], [-2.986, 2.716, 10.91], [-9.186, 2.8, 10.927], [-2.951, 0.071, 10.936], [-6.079, 0.267, 10.939], [-0.02, 2.679, 10.95], [-9.202, 0.208, 11.054], [0.004, 5.777, 11.028], [-4.65, 4.403, 12.672], [-7.69, 4.645, 12.691], [-4.49, 1.399, 12.82], [-7.548, 1.582, 12.86], [-10.782, 1.292, 12.921], [-1.478, 1.015, 12.945], [-3.133, 5.639, 13.012], [-6.087, 5.795, 13.075], [-12.133, 5.583, 13.182], [-9.02, 0.259, 13.313], [-4.031, 2.985, 13.781], [-11.678, 2.794, 13.792], [-7.751, 3.219, 13.889], [-1.736, 3.839, 14.653], [-9.933, 4.093, 14.936], [-1.724, 1.238, 15.182], [-5.801, 4.046, 15.26], [-3.617, 5.473, 16.017], [-11.99, 5.486, 16.078], [-7.926, 5.531, 16.064], [-3.765, 2.428, 16.195], [-7.969, 2.427, 16.196], [-11.887, 2.452, 16.246], [-5.833, 0.979, 17.449], [-9.925, 1.014, 17.535], [-1.777, 3.97, 17.548], [-9.871, 3.959, 17.652], [-1.756, 1.034, 17.703], [-5.913, 3.875, 17.733], [-7.882, 5.41, 18.968], [-11.898, 5.388, 18.971], [-3.841, 5.401, 18.929], [-7.91, 2.46, 18.994], [-11.912, 2.498, 19.017], [-3.808, 2.49, 18.962], [-9.912, 3.947, 20.421], [-1.786, 3.94, 20.371], [-5.855, 3.942, 20.348], [-9.943, 1.03, 20.362], [-1.754, 1.035, 20.431], [-5.845, 1.036, 20.25], [-7.922, 2.465, 21.748], [-11.889, 2.495, 21.801], [-3.782, 2.474, 21.72], [-7.936, 5.412, 21.74], [-11.926, 5.396, 21.751], [-3.775, 5.406, 21.705]]}}], "notes_on_the_results": {"notes": ["in cell 1 one or more of the contact's atoms have at least four O neighbours, as in their oxide, which the mixed layer's thickness can miss; the barrier is that of this reacted interface", "in its cell the two crystals have mixed, so the interface isn't abrupt: the barrier there is that of the mixed layer found, and not of the contact's own crystal and face, and the interface energy includes the heat of that reaction, as far as this thin cell and short search let it go", "the search could add or remove atoms at the chemical potentials given, as if from a reservoir, and the interface energy includes what that gained; had the two crystals been their only source, with pure elements left over, the same cells would give 1.60 J/m², or less if those elements reacted in turn", "the valence edge is the highest level on the k-mesh, without spin–orbit coupling, so the gap and the hole barrier may be a little over this method's converged values"]}, "run_times": ["structure search with the learned potential PET-MAD, 4 runs (150 to 222 atoms): 792 to 1,111 s each on 16 vCPUs (AMD EPYC, Intel Xeon).", "r²SCAN relaxation (222 atoms): 504 s on 16 vCPUs (Intel Xeon).", "r²SCAN single point (222 atoms): 3,611 s on 16 vCPUs (Intel Xeon)."]}